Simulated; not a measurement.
{"property": "capture of carriers at a defect's level", "host": "monoclinic HfO₂", "formula": "HfO2", "space_group": "P2_1/c", "defect": "an interstitial N next to an interstitial N", "symbol": "N_i–N_i", "level": "(-1/-2)", "series": ["Capture at the levels of N_i–N_i in monoclinic HfO₂", "Capture at the (-1/-2) level of N_i in monoclinic HfO₂, alone and with a neighbouring defect"], "method": "Every value is calculated by DFT, and not measured, in our plane-wave PAW DFT code. Each is under its method's name: the screened hybrid HSE06; DD-r²SCAN, which is r²SCAN with a share of 1/ε∞ = 0.22 of unscreened exact exchange; the middle-range hybrid HISS; or plain r²SCAN, whose gap is too narrow. The cell has 144 sites, on r²SCAN's lattice, with one mean-value k-point and smooth cutoffs centred on 510 eV (HSE06 and HISS) and 540 eV (DD-r²SCAN and r²SCAN). Each charge's start came from a search of many sites, shapes and spins in r²SCAN and HSE06, on an earlier build. HSE06 relaxed those starts. To find two states that a downhill path joins, one charge's structure is then given the other charge and relaxed. Each method relaxed both states at those spins, and followed each along the line through the minima, with closed shells kept unpolarised. Lower electronic states were searched for at both minima's structures, and not at the other points. The points take a looser SCF tolerance than the default, which moved a test's energy by under 0.2 meV. Where the carrier leaves its orbital on the defect, the difference of the two curves is extended as a straight line. Levels have Kumagai and Oba's correction (Phys. Rev. B 89, 195205), and count from that method's own band edges. The ions beyond the cell are added, as a second vibration that a point charge displaces, to the relaxation energies, Huang–Rhys factors, light, barriers and cross-sections. Cross-sections follow Alkauskas, Yan and Van de Walle (Phys. Rev. B 90, 075202), on each method's anharmonic curves. All take HSE06's electron–phonon coupling with the bands within 26 meV of the edge, uncorrected for the cell's charge, and a point charge's Sommerfeld factor at HSE06's harmonic mean mass. That analysis is by our own code. There is no spin–orbit coupling, dispersion term, vibrational entropy or narrowing of the gap by vibrations.", "lab_check": {"result": "This kind missed most of the marks that were set before it was compared with measurements. Only its levels passed. The figures are HSE06's, mostly for Si, Ge and GaN, and no gate oxide or silicon nitride was checked.", "levels": "Passed in HSE06 and DD-r²SCAN, and missed in the other two. 55 of 57 were found, and missed by 0.13 eV on average (10% of the gap), and by up to 0.67. DD-r²SCAN's missed by 0.13, HISS's by 0.18 and r²SCAN's by 0.28. Differences within a host missed by 0.14 eV, which is 90% of their mean size, though those over 0.2 eV had the right sign in 93% of pairs. The only three in oxides (Ga₂O₃ and ZnO) were all about 0.4 eV too shallow (34 to 71% of their depth). HSE06's gaps of GaN and AlN are 8% too narrow, and the other hybrids' 5 to 16% too wide. Oxides' gaps may be further off.", "relaxation_energies": "Missed. 20 were too large by 0.17 eV on average (53% of the measured mean), as an offset and not a factor, and the other hybrids' were larger still. In GaN about 0.07 eV of that comes from how the measured ones are defined. Changes within a host were good to 28%, and those over 0.1 eV had the right sign in 96% of pairs. Ten phonon energies were 37% too low, largely as they leave out the ions beyond the cell.", "light": "Missed. All 16 energies were too low, by 0.45 eV on average (17%; DD-r²SCAN's missed by 12% and HISS's by 11%) and by up to 1.3 in ZnO, though changes over 0.2 eV within a host all had the right sign. Ten widths in GaN were within 11% on average, but their order was unreliable.", "cross_sections": "Missed badly. 30 of 44 got a value. The 16 that release under three times their relaxation energy were off by a median factor of 10, and by up to 10⁵. The other 14 were off by a median factor of about 6,000, and by up to 10¹⁰ or more, nearly all too low, as were all 7 at attractive centres.", "barriers": "Missed. The cross-sections' own had a value for only 11, which missed by 0.02 eV on average, or as much as their size. Of the 16 classical barriers on the curves, 8 were under 0.1 eV, and the rest were 0.12 to 2.3 eV. So a high barrier or a small cross-section here doesn't show that the real capture is slow."}, "known_error": "A random sample, of 69 levels of 25 defects, was repeated in HSE06 in a cell about twice as large, at one k-point. In gaps over 2 eV the levels moved by 0.3% of the gap on average, the relaxation energies by 1.5% of their mean and the barriers by 5% of theirs. In narrower gaps those were 1.3%, 7% and 27%, the last mostly in a few cases. Cross-sections typically moved under twofold, but at worst by over 10⁵ (in Ge). By the later, fuller set of those repeats, about one in nine distances between the minima, and one in seven Huang–Rhys factors, moved by 10% or more. Searching 26 crossings in all coordinates changed their barriers by about 20% of their mean, and lowered 5 by over 0.1 eV. In a small cell, VASP's HSE06 repeated 172 sums of the two relaxation energies to 0.3% of their mean in the wider gaps, and to 0.5% in the narrower. In one more it ended in another electronic state, and was 55% higher. A barrier that rests on an extended curve is rough. Searching 61 defects again, with three times the random moves, found a lower state at 7 of their 183 stable charges (4%).", "definitions": "Q is the mass-weighted distance along the straight line from the higher charge's minimum (x = 0) to the lower's (x = 1). A charge's relaxation energy is its energy at the other's structure above its own minimum. Its phonon energy is from the cell's curvature along Q about that minimum, and its Huang–Rhys factor counts the phonons in its relaxation. A barrier on the curves is the least classical energy at which the two states meet, with the carrier at its band's edge. Tunnelling or a crossing off the line can make a real activation energy far lower, and a repulsive centre's field adds to it. Marcus's is (released − λ)²/4λ, for the mean relaxation energy λ, where the two are within twofold. A capture is inverted if it releases more than the final charge's relaxation energy. Light's energies are vertical ones, between the level and that band's edge. They're given where they lie in the gap and both charges keep the carrier on the defect, and don't show that it glows. A width is at half height, for a Gaussian. It takes one vibration along the line for all those in the cell, and so is narrower than they would give wherever soft and stiff ones both take part. A cross-section is for direct capture by many phonons alone, into one final structure, and is the coefficient over √(3kT/m), with the density-of-states mass. It leaves out capture through excited or hydrogen-like states, other vibrations, Auger capture and light, so a real one can be far larger. The carrier is taken to be in its band, though many oxides trap holes by themselves. A host's atom between the sites, with an empty site beside it, has sometimes just swung aside by about 1 Å, with its bonds whole. A small v is a vacancy.", "notes_with_values_in_HSE06_unless_they_name_another_method": ["In this host HSE06 traps a hole with no defect, about 0.11 eV from its band's edge. So a defect binds one only by as much as its level is deeper than that."], "band_gap_eV": {"HSE06": 5.72, "DD-r²SCAN": 6.58, "HISS": 6.58, "r²SCAN": 4.59}, "level_above_valence_band_eV": {"HSE06": 3.41, "DD-r²SCAN": 3.93, "HISS": 4.07, "r²SCAN": 2.66}, "distance_between_the_minima_u½Å": {"HSE06": 3.36, "DD-r²SCAN": 3.4, "HISS": 3.24, "r²SCAN": 3.31}, "longest_move_of_an_atom_Å": {"HSE06": 0.19, "DD-r²SCAN": 0.2, "HISS": 0.18, "r²SCAN": 0.19}, "part_of_each_relaxation_energy_from_ions_beyond_the_cell_eV": 0.28, "states": [{"charge": -1, "net_spin_μB": 1, "structure_in_HSE06": "One N lies between the sites, with 1 N at 1.16 Å, 7 O at 2.26 to 2.90 Å and 3 Hf at 2.29 to 2.70 Å. One N lies between the sites, with 1 N at 1.16 Å, 7 O at 2.23 to 2.88 Å and 4 Hf at 2.39 to 2.64 Å. Those two atoms are 1.16 Å apart. Of the host's other atoms, these have drawn together: Hf–O from 3.73 to 2.72 Å. Only an atom's twelve nearest neighbours are counted, and others may be as near as the last.", "relaxation_energy_eV": {"HSE06": 1.2, "DD-r²SCAN": 1.25, "HISS": 1.31, "r²SCAN": 1.09}, "phonon_energy_meV": {"HSE06": 26, "DD-r²SCAN": 26, "HISS": 28, "r²SCAN": 25}, "Huang_Rhys_factor": {"HSE06": 39.0, "DD-r²SCAN": 41.0, "HISS": 40.0, "r²SCAN": 36.0}}, {"charge": -2, "net_spin_μB": 0, "structure_in_HSE06": "One N lies between the sites, with 1 N at 1.22 Å, 3 Hf at 2.19 to 2.60 Å and 6 O at 2.28 to 2.76 Å. One O lies between the sites, with 4 Hf at 2.10 to 2.58 Å, 2 N at 2.31 to 2.63 Å and 3 O at 2.40 to 2.57 Å. One N lies between the sites, with 1 N at 1.22 Å, 6 O at 2.21 to 2.61 Å and 4 Hf at 2.31 to 2.44 Å. A 3-fold site of O is empty, 1.67 Å from the N, 1.07 Å from the O and 1.28 Å from the N.", "relaxation_energy_eV": {"HSE06": 1.19, "DD-r²SCAN": 1.24, "HISS": 1.3, "r²SCAN": 1.1}, "phonon_energy_meV": {"HSE06": 27, "DD-r²SCAN": 27, "HISS": 29, "r²SCAN": 26}, "Huang_Rhys_factor": {"HSE06": 37.0, "DD-r²SCAN": 38.0, "HISS": 38.0, "r²SCAN": 35.0}}], "electron_capture": {"reaction": "N_i–N_i(-1) + e⁻ → N_i–N_i(-2)", "centre": "repulsive", "energy_released_eV": {"HSE06": 2.31, "DD-r²SCAN": 2.65, "HISS": 2.51, "r²SCAN": 1.93}, "Marcus's_barrier_eV": {"HSE06": 0.26, "DD-r²SCAN": 0.4, "HISS": 0.28, "r²SCAN": 0.16}, "emitted_light_eV": {"HSE06": 1.12, "DD-r²SCAN": 1.41, "HISS": 1.2, "r²SCAN": 0.83}, "its_width_at_0_K_eV": {"HSE06": 0.5, "DD-r²SCAN": 0.51, "HISS": 0.53, "r²SCAN": 0.48}, "absorbed_light_that_frees_the_carrier_eV": {"HSE06": 3.51, "DD-r²SCAN": 3.9, "HISS": 3.81, "r²SCAN": 3.02}, "direct_multiphonon_cross_section_at_300_K_cm²": {"HSE06": 2.7e-21, "DD-r²SCAN": 6.5e-23, "HISS": 1.7e-21, "r²SCAN": 4.4e-20}, "its_range_among_the_hybrids_in_decades": 1.6, "in_HSE06": {"coupling_eV_per_u½Å": 0.0036, "coupling_taken_at": "N_i–N_i(-2)", "Sommerfeld_factor_at_300_K": 0.009, "coefficient_at_300_K_cm³_per_s": 2.5e-14, "cross_section_cm²": {"150 K": 1.1e-22, "450 K": 2.1e-20}, "its_activation_energy_near_300_K_eV": 0.13}}, "hole_capture": {"reaction": "N_i–N_i(-2) + h⁺ → N_i–N_i(-1)", "centre": "attractive", "energy_released_eV": {"HSE06": 3.41, "DD-r²SCAN": 3.93, "HISS": 4.07, "r²SCAN": 2.66}, "Marcus's_barrier_eV": {"HSE06": 1.02, "DD-r²SCAN": 1.45, "HISS": 1.46, "r²SCAN": 0.56}, "emitted_light_eV": {"HSE06": 2.21, "DD-r²SCAN": 2.68, "HISS": 2.76, "r²SCAN": 1.56}, "its_width_at_0_K_eV": {"HSE06": 0.51, "DD-r²SCAN": 0.52, "HISS": 0.54, "r²SCAN": 0.49}, "absorbed_light_that_frees_the_carrier_eV": {"HSE06": 4.6, "DD-r²SCAN": 5.17, "HISS": 5.37, "r²SCAN": 3.75}, "doubts_on_the_cross_section": "The coupling along the line is very weak, as it is where symmetry forbids it, so other vibrations, or a band just past the edge, may carry the capture. An attractive centre often captures much faster through its hydrogen-like states.", "direct_multiphonon_cross_section_at_300_K_cm²": {"HSE06": "under 1e-24", "DD-r²SCAN": "under 1e-24", "HISS": "under 1e-24", "r²SCAN": 4.7e-21}, "in_HSE06": {"coupling_eV_per_u½Å": 0.0023, "coupling_taken_at": "N_i–N_i(-1)", "Sommerfeld_factor_at_300_K": 30.0}}, "agreement_between_methods": {"the_level_lies": {"in the gap's upper half": "HSE06, DD-r²SCAN, HISS and r²SCAN"}, "the_lower_barrier_on_the_curves_is": {"the electron's": "HSE06, DD-r²SCAN, HISS and r²SCAN"}, "the_electron's_capture_is": {"inverted": "HSE06, DD-r²SCAN, HISS and r²SCAN"}, "the_hole's_capture_is": {"inverted": "HSE06, DD-r²SCAN, HISS and r²SCAN"}, "range_of_λ_among_the_hybrids_as_percent_of_its_mean": 9}, "atoms_in_HSE06": {"orbital_that_takes_the_carrier": "By Löwdin's projections at x = 0.5 and one k-point, which can make like atoms differ, it has 34% on N2 (mostly p), 22% on N1 (mostly p), 8% on Hf1 (mostly d), 6% on Hf5 (mostly d), 6% on Hf2 (mostly d) and 6% on Hf4 (mostly d), and 1% on the half of the atoms that is furthest from the defect.", "bonds_and_near_distances_that_change_most_Å_from_-1_to_-2": ["Hf1–N2 2.643 → 2.437", "O9–Hf1 2.164 → 2.327", "Hf6–O1 2.718 → 2.578", "Hf4–N2 2.438 → 2.308", "O8–Hf1 2.283 → 2.395", "Hf2–N1 2.326 → 2.224"], "columns": "atom | place at x = 0, in Å from the defect's middle | move to x = 1, in Å | moments at x = 0 and 1, in μB | Bader charges likewise", "nearest_atoms": ["N1 | -0.34 0.03 -0.47 | 0.07 -0.07 -0.01 | 0.23 0.00 | -0.37 -0.58", "N2 | 0.34 -0.03 0.47 | 0.00 0.03 0.11 | 0.39 0.00 | -0.45 -0.70", "O1 | -0.97 -1.53 1.45 | -0.04 -0.10 0.04 | 0.06 0.00 | -1.34 -1.35", "O2 | 1.35 1.55 1.73 | -0.01 0.04 0.03 | 0.00 0.00 | -1.38 -1.37", "O3 | -1.25 2.01 0.10 | 0.01 0.01 0.02 | 0.01 0.00 | -1.34 -1.35", "O4 | -0.06 -1.85 -1.72 | 0.01 -0.06 -0.04 | 0.01 0.00 | -1.33 -1.32", "Hf1 | -2.27 0.19 0.75 | 0.19 -0.04 -0.02 | 0.05 0.00 | 2.75 2.69", "Hf2 | 1.01 -0.15 -2.35 | -0.03 -0.01 0.04 | 0.06 0.00 | 2.75 2.73", "Hf3 | 0.55 -2.40 0.29 | -0.02 0.01 -0.01 | 0.01 0.00 | 2.75 2.74", "O5 | 1.75 -1.31 1.96 | 0.00 -0.01 0.01 | 0.00 0.00 | -1.40 -1.40", "Hf4 | 0.16 -0.25 2.89 | -0.01 0.02 -0.02 | 0.05 0.00 | 2.74 2.72", "Hf5 | 2.79 0.27 0.70 | -0.08 0.00 0.01 | 0.05 0.00 | 2.76 2.74", "O7 | -0.64 1.04 -2.72 | -0.02 -0.01 0.01 | 0.01 0.00 | -1.35 -1.35", "O8 | -3.40 1.27 -0.92 | 0.01 0.01 -0.01 | 0.00 0.00 | -1.41 -1.41", "O9 | -3.83 1.37 1.68 | 0.01 0.00 0.00 | 0.00 0.00 | -1.41 -1.41", "Hf6 | -2.62 -2.69 3.27 | 0.04 0.02 -0.03 | 0.00 0.00 | 2.79 2.78"]}, "curves_in_HSE06": {"columns": "x | Q in u½Å | the cell's energy in eV above its own minimum, of N_i–N_i(-1) | of N_i–N_i(-2). Brackets mark a point that the curve leaves out, as one charge's electrons are changing their state there or before it, and a dash one that wasn't obtained.", "points": ["-1.74 | -5.85 | 2.602 | (5.507)", "-1.27 | -4.28 | 1.398 | 4.091", "-0.83 | -2.78 | 0.596 | 2.792", "-0.39 | -1.32 | 0.137 | 1.700", "0.00 | 0.00 | 0.000 | 0.910", "0.25 | 0.84 | 0.056 | 0.524", "0.50 | 1.68 | 0.226 | 0.238", "0.75 | 2.52 | 0.513 | 0.061", "1.00 | 3.36 | 0.918 | 0.000", "1.38 | 4.64 | 1.764 | 0.148", "2.15 | 7.21 | 4.239 | 1.407", "2.55 | 8.54 | (5.612) | 2.606"]}, "host_crystal": {"primitive_cell_Å": ["5.1136 0.0000 -0.0068", "0.0000 5.1816 0.0000", "-0.8647 0.0000 5.2237"], "supercell_matrix": [[-1, 2, -1], [1, 2, 1], [2, -1, -1]], "nearest_image_Å": 12.4, "means_over_directions_in_r²SCAN": {"optical_permittivity": 4.55, "static_permittivity": 17.6, "mean_longitudinal_optical_phonon_meV": 83}, "masses_of_one_band_and_valley_in_HSE06": {"electron": {"density_of_states": 1.6, "harmonic_mean": 1.3}, "hole": {"density_of_states": 3.1, "harmonic_mean": 2.7}}}, "run_times": ["HSE06 relaxation and search for lower electronic states in our DFT code, 3 runs (146 atoms): 32 to 34 s each on one H100.", "HSE06 in our DFT code: both charges' relaxations, the points of both curves, and the searches for lower electronic states (146 atoms): 283 s on one H100.", "HSE06 relaxation of the perfect supercell, and band edges in the primitive cell, in our DFT code (144 atoms): 19 s on one H200.", "HSE06 electron–phonon couplings with the band edges in our DFT code (146 atoms): 163 s on one H100.", "DD-r²SCAN in our DFT code: both charges' relaxations, the points of both curves, and the searches for lower electronic states (146 atoms): 303 s on one H100.", "DD-r²SCAN relaxation of the perfect supercell, and band edges in the primitive cell, in our DFT code (144 atoms): 17 s on one H200.", "HISS in our DFT code: both charges' relaxations, the points of both curves, and the searches for lower electronic states (146 atoms): 303 s on one H100.", "HISS relaxation of the perfect supercell, and band edges in the primitive cell, in our DFT code (144 atoms): 49 s on one H200.", "r²SCAN in our DFT code: both charges' relaxations, the points of both curves, and the searches for lower electronic states (146 atoms): 1,722 s on 32 vCPUs (AMD EPYC 9755).", "r²SCAN relaxation of the perfect supercell, and band edges in the primitive cell, in our DFT code (144 atoms): 20 s on 32 vCPUs (AMD EPYC)."]}